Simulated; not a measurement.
{"property": "core-level binding energies and their shifts (XPS)", "surface": "α-cristobalite SiO₂(101) with 4.9 single silanols per nm²", "species": "APTES ((3-aminopropyl)triethoxysilane), adsorbed whole. No atom of it is within bonding distance of the surface. It donates 1 hydrogen bond and accepts 2 hydrogen bonds.", "structure_from": "r²SCAN+rVV10 in our DFT code relaxed it, after a search with a learned potential. It's the lowest structure found in which the adsorbate stays whole, and its reactions, which may lead lower, weren't searched for. In that functional it lies at -1.61 eV from the clean slab and the free adsorbate.", "series": ["Core levels after adsorption of APTES on hydroxylated crystalline oxides, changing the oxide", "Core levels after adsorption of APTES on the metals, nitrides and oxides that meet in selective deposition, changing the surface"], "slab": "The slab was cut from the bulk crystal, with two sheets of tetrahedra. Its lowest layers are held at the bulk's places, and their cut bonds are capped with H. Its top was annealed with the learned potential PET-MAD-S 1.6, and r²SCAN+rVV10 then chose among several forms. Here its cell has 67 O, 33 Si, 39 H, N and 9 C in all, on 1.63 nm², which makes 0.61 of the added species per nm².", "definition": "A binding energy is the energy that takes one electron out of that atom's core shell, with the other electrons relaxed and the nuclei held, as in the main line of an X-ray photoelectron spectrum (XPS). It counts from the clean face's vacuum level, with the substrate's own lines held where they are on the clean face, as spectra are aligned in practice. A measured spectrum counts from the sample's Fermi level, and so lies several eV lower, so it's the distances between the lines here, the substrate's included, that compare with one. A shift is this line less the other, so that a positive one is a higher binding energy. Its initial-state part is the change in the depth of the shell's Kohn–Sham level without a hole, and its final-state part is the rest, which is negative where the hole is better screened. Satellites, multiplets and vibrations are left out.", "method": "Plane-wave PAW DFT in VASP 6.6.1, in r²SCAN, HSE06 and PBEsol, all on that one structure, with a cutoff of 450 eV, real-space projectors, Gaussian smearing of 0.05 eV, the Γ point, and the Coulomb kernel cut off across the vacuum. The PAW files are O, Si_GW, H, N_GW and C. Each energy is the difference of two self-consistent total energies, with and without the hole (ΔSCF). The hole is spherical and has no spin, and the rest of the core is frozen. The runs have no spin. The electron leaves the slab. Our own classical correction turns the thin slab, with a hole in every cell, into a thick solid with one hole. It treats the hole as a charge in a layered dielectric (after Komsa and Pasquarello, Phys. Rev. Lett. 110, 095505, 2013), whose permittivity is the slab's own answer to a field in r²SCAN. With a hole the bands' fillings are held, with few or no empty bands, so VASP's warnings of too few bands and of their order are expected. The energy is minimised until a step gains under 3 meV, or for at most 16 steps (twice, if those still gain over 30), in PBEsol from the ground state's orbitals, and then in each other functional from the last one's. That aims at the state which grows out of the ground state, though where the hole pulls an empty level down, electrons can drift into it. Charges are Bader's, from critic2, and count the hole's own. They're only a rough guide to a shift, since a hole makes its atom's basin swell, and the border between two atoms of one element moves easily. So a species' gain of Bader electrons overstates what the hole draws from the slab, most of all where its atom is bonded to the surface. A bond here is a distance within about 0.4 Å of the sum of two covalent radii.", "scale": "The calculation gives only differences, so each functional is made to match one measured line of each element, which no shift depends on: Si 2p3/2 at 107.1 eV in SiH4 gas (our estimate from the 107.3 eV that Ozaki et al., 2016 give for Si 2p, which we take for the doublet's centre); O 1s at 539.9 eV in H2O gas (as given by Ozaki et al., 2016); N 1s at 405.52 eV in NH3 gas (as given by Jana and Herbert, 2023); C 1s at 290.84 eV in CH4 gas (as given by Wang and Chong, 2025).", "known_errors": "Our lab check was on OH, water and small molecules on oxides, half of them on TiO₂. r²SCAN missed 14 measured shifts between two lines of one element in one sample by 0.30 eV on average, or 11% of their mean size (HSE06 by 0.31 eV and PBEsol by 0.29 eV), and by 1.1 at most, and had the right sign in 14 of the 14 of 0.2 eV or more. It missed 4 distances between lines of unlike elements by 0.34 eV on average, or 0.16% (HSE06 by 0.26 eV and PBEsol by 0.53 eV), and by 0.5 at most. That met our own marks. It had no case like this one, with such a species on this sort of substrate, so these values' errors may be larger. On the molecules by which we chose the PAW files, r²SCAN's shifts differed on average from those of all-electron PySCF, whose whole core relaxes, by 0.18 eV for Si (7%; 6 molecules; 0.11 eV in the final-state part alone), 0.03 eV for O (2%; 8 molecules; 0.05 eV in the final-state part alone), 0.04 eV for N (1%; 8 molecules; 0.02 eV in the final-state part alone) and 0.05 eV for C (1%; 10 molecules; 0.03 eV in the final-state part alone). In tests on a few insulators and semiconductors, a line moved by 0.03 eV on average and 0.16 at most with the holes twice as far apart, at the same coverage (21 holes, in PBEsol); by 0.03 eV on average and 0.10 at most with a thicker slab (9 holes, in PBEsol); by 0.01 eV on average and 0.08 at most with a finer k-mesh (15 holes, in PBEsol); by 0.03 eV on average and 0.13 at most with a cutoff of 600 eV and exact projectors (9 holes, in r²SCAN). Between our thin slabs of one compound, the distance of the substrate's own lines from each other varies by up to about 0.4 eV (0.7 in SrTiO₃). No shift of a surface species from a free molecule was checked against measurements, and such a one also has the error of the face's vacuum level. The lines are for this coverage, and include the field of the species in the other cells. In three PBEsol tests outside metals, a quarter of the coverage moved a line by 0.14 to 0.37 eV, or 14 to 27% of the species' change to the vacuum level. A line also depends on its structure: bonds 0.02 Å shorter moved one molecule's Hf 4f by 0.22 eV.", "substrate": {"about": "Its own lines are of a hole on one atom near the clean slab's middle, which is only 4 Å under its outermost atoms, moved by their initial-state shifts to the mean of that element's atoms there.", "binding_energy_eV": {"Si 2p3/2": {"r²SCAN": 108.64, "HSE06": 108.69, "PBEsol": 108.4}, "O 1s": {"r²SCAN": 537.97, "HSE06": 537.95, "PBEsol": 537.94}}, "electronic_permittivity_in_the_slab's_middle_in_r²SCAN": 2.2, "change_of_the_vacuum_level_from_the_clean_face's_in_r²SCAN_eV": -0.65}, "lines": [{"line": "Si 2p3/2", "atom": "Si1", "which_is": "Si in APTES (which has no bond to the surface), bonded to 3 O and C", "atoms_like_it_with_itself": 1, "bond_lengths_ang": {"O": [1.63, 1.63, 1.65], "C": [1.86]}, "height_over_the_clean_face's_outermost_heavy_atom_ang": 3.0, "binding_energy_eV": {"r²SCAN": 107.22, "HSE06": 107.26, "PBEsol": 107.08}, "shifts": [{"from": "the substrate's own line", "eV": {"r²SCAN": -1.42, "HSE06": -1.43, "PBEsol": -1.32}, "initial-state_part_in_r²SCAN_eV": -1.23, "final-state_part_in_r²SCAN_eV": -0.19}, {"from": "free APTES's Si bonded to 3 O and C", "eV": {"r²SCAN": 0.38, "HSE06": 0.38, "PBEsol": 0.34}, "initial-state_part_in_r²SCAN_eV": 0.92, "final-state_part_in_r²SCAN_eV": -0.54}], "in_r²SCAN": {"bader_charge_without_and_with_the_hole_e": [3.09, 2.94], "species'_gain_of_bader_electrons_with_the_hole": 0.05, "correction_for_the_hole's_images_already_included_eV": 2.37}}, {"line": "O 1s", "atom": "O2", "which_is": "O in APTES (which has no bond to the surface), bonded to C and Si", "atoms_like_it_with_itself": 2, "bond_lengths_ang": {"C": [1.43], "Si": [1.63]}, "height_over_the_clean_face's_outermost_heavy_atom_ang": 2.7, "binding_energy_eV": {"r²SCAN": 537.47, "HSE06": 537.44, "PBEsol": 537.52}, "shifts": [{"from": "the substrate's own line", "eV": {"r²SCAN": -0.5, "HSE06": -0.51, "PBEsol": -0.42}, "initial-state_part_in_r²SCAN_eV": -0.42, "final-state_part_in_r²SCAN_eV": -0.08}, {"from": "free APTES's O bonded to C and Si", "eV": {"r²SCAN": 0.16, "HSE06": 0.16, "PBEsol": 0.11}, "initial-state_part_in_r²SCAN_eV": 0.77, "final-state_part_in_r²SCAN_eV": -0.61}], "in_r²SCAN": {"bader_charge_without_and_with_the_hole_e": [-1.41, -0.79], "species'_gain_of_bader_electrons_with_the_hole": 0.05, "correction_for_the_hole's_images_already_included_eV": 2.33}}, {"line": "O 1s", "atom": "O3", "which_is": "O in APTES (which has no bond to the surface), bonded to C and Si", "atoms_like_it_with_itself": 1, "bond_lengths_ang": {"C": [1.44], "Si": [1.65]}, "hydrogen_bonds": ["accepted from O, 1.67 Å from the H"], "height_over_the_clean_face's_outermost_heavy_atom_ang": 2.0, "binding_energy_eV": {"r²SCAN": 537.81, "HSE06": 537.78, "PBEsol": 537.88}, "shifts": [{"from": "the substrate's own line", "eV": {"r²SCAN": -0.16, "HSE06": -0.18, "PBEsol": -0.06}, "initial-state_part_in_r²SCAN_eV": 0.01, "final-state_part_in_r²SCAN_eV": -0.17}, {"from": "free APTES's O bonded to C and Si", "eV": {"r²SCAN": 0.5, "HSE06": 0.49, "PBEsol": 0.48}, "initial-state_part_in_r²SCAN_eV": 1.2, "final-state_part_in_r²SCAN_eV": -0.7}], "in_r²SCAN": {"bader_charge_without_and_with_the_hole_e": [-1.38, -0.79], "species'_gain_of_bader_electrons_with_the_hole": 0.07, "correction_for_the_hole's_images_already_included_eV": 2.3}}, {"line": "N 1s", "atom": "N4", "which_is": "N in APTES (which has no bond to the surface), bonded to 2 H and C", "atoms_like_it_with_itself": 1, "bond_lengths_ang": {"H": [1.01, 1.02], "C": [1.47]}, "hydrogen_bonds": ["accepted from O, 1.54 Å from the H", "donated to O, 2.29 Å from the H"], "height_over_the_clean_face's_outermost_heavy_atom_ang": 1.3, "binding_energy_eV": {"r²SCAN": 405.01, "HSE06": 405.03, "PBEsol": 405.02}, "shifts": [{"from": "free APTES's N bonded to 2 H and C", "eV": {"r²SCAN": 0.45, "HSE06": 0.46, "PBEsol": 0.41}, "initial-state_part_in_r²SCAN_eV": 1.33, "final-state_part_in_r²SCAN_eV": -0.88}], "in_r²SCAN": {"bader_charge_without_and_with_the_hole_e": [-1.2, -1.25], "species'_gain_of_bader_electrons_with_the_hole": 0.12, "correction_for_the_hole's_images_already_included_eV": 2.24}}, {"line": "C 1s", "atom": "C5", "which_is": "C in APTES (which has no bond to the surface), bonded to 2 H, O and C", "atoms_like_it_with_itself": 3, "bond_lengths_ang": {"H": [1.09, 1.09], "O": [1.43], "C": [1.51]}, "height_over_the_clean_face's_outermost_heavy_atom_ang": 5.5, "binding_energy_eV": {"r²SCAN": 292.26, "HSE06": 292.29, "PBEsol": 292.21}, "shifts": [{"from": "free APTES's C bonded to 2 H, O and C", "eV": {"r²SCAN": 0.37, "HSE06": 0.37, "PBEsol": 0.34}, "initial-state_part_in_r²SCAN_eV": 0.73, "final-state_part_in_r²SCAN_eV": -0.36}], "in_r²SCAN": {"bader_charge_without_and_with_the_hole_e": [0.56, -0.54], "species'_gain_of_bader_electrons_with_the_hole": 0.05, "range_of_the_like_atoms'_initial-state_shifts_from_this_one_eV": [-0.21, 0.04], "correction_for_the_hole's_images_already_included_eV": 2.56}}, {"line": "C 1s", "atom": "C6", "which_is": "C in APTES (which has no bond to the surface), bonded to 2 H, C and Si", "atoms_like_it_with_itself": 1, "bond_lengths_ang": {"H": [1.1, 1.1], "C": [1.54], "Si": [1.86]}, "height_over_the_clean_face's_outermost_heavy_atom_ang": 2.7, "binding_energy_eV": {"r²SCAN": 289.81, "HSE06": 289.86, "PBEsol": 289.87}, "shifts": [{"from": "free APTES's C bonded to 2 H, C and Si", "eV": {"r²SCAN": 0.36, "HSE06": 0.35, "PBEsol": 0.31}, "initial-state_part_in_r²SCAN_eV": 0.9, "final-state_part_in_r²SCAN_eV": -0.54}], "in_r²SCAN": {"bader_charge_without_and_with_the_hole_e": [-0.72, -1.36], "species'_gain_of_bader_electrons_with_the_hole": 0.05, "correction_for_the_hole's_images_already_included_eV": 2.35}}, {"line": "C 1s", "atom": "C7", "which_is": "C in APTES (which has no bond to the surface), bonded to 2 H, N and C", "atoms_like_it_with_itself": 1, "bond_lengths_ang": {"H": [1.09, 1.1], "N": [1.47], "C": [1.52]}, "height_over_the_clean_face's_outermost_heavy_atom_ang": 2.8, "binding_energy_eV": {"r²SCAN": 291.49, "HSE06": 291.53, "PBEsol": 291.49}, "shifts": [{"from": "free APTES's C bonded to 2 H, N and C", "eV": {"r²SCAN": 0.55, "HSE06": 0.55, "PBEsol": 0.52}, "initial-state_part_in_r²SCAN_eV": 1.1, "final-state_part_in_r²SCAN_eV": -0.55}], "in_r²SCAN": {"bader_charge_without_and_with_the_hole_e": [0.38, -0.73], "species'_gain_of_bader_electrons_with_the_hole": 0.07, "correction_for_the_hole's_images_already_included_eV": 2.34}}, {"line": "C 1s", "atom": "C8", "which_is": "C in APTES (which has no bond to the surface), bonded to 3 H and C", "atoms_like_it_with_itself": 3, "bond_lengths_ang": {"H": [1.09, 1.09, 1.09], "C": [1.51]}, "height_over_the_clean_face's_outermost_heavy_atom_ang": 1.4, "binding_energy_eV": {"r²SCAN": 290.21, "HSE06": 290.22, "PBEsol": 290.17}, "shifts": [{"from": "free APTES's C bonded to 3 H and C", "eV": {"r²SCAN": -0.11, "HSE06": -0.12, "PBEsol": -0.18}, "initial-state_part_in_r²SCAN_eV": 0.57, "final-state_part_in_r²SCAN_eV": -0.68}], "in_r²SCAN": {"bader_charge_without_and_with_the_hole_e": [-0.01, -1.12], "species'_gain_of_bader_electrons_with_the_hole": 0.04, "range_of_the_like_atoms'_initial-state_shifts_from_this_one_eV": [-0.14, 0.28], "correction_for_the_hole's_images_already_included_eV": 2.24}}, {"line": "C 1s", "atom": "C9", "which_is": "C in APTES (which has no bond to the surface), bonded to 2 H and 2 C", "atoms_like_it_with_itself": 1, "bond_lengths_ang": {"H": [1.09, 1.1], "C": [1.52, 1.54]}, "height_over_the_clean_face's_outermost_heavy_atom_ang": 3.2, "binding_energy_eV": {"r²SCAN": 290.64, "HSE06": 290.67, "PBEsol": 290.66}, "shifts": [{"from": "free APTES's C bonded to 2 H and 2 C", "eV": {"r²SCAN": 0.46, "HSE06": 0.45, "PBEsol": 0.41}, "initial-state_part_in_r²SCAN_eV": 0.99, "final-state_part_in_r²SCAN_eV": -0.53}], "in_r²SCAN": {"bader_charge_without_and_with_the_hole_e": [0.02, -1.06], "species'_gain_of_bader_electrons_with_the_hole": 0.06, "correction_for_the_hole's_images_already_included_eV": 2.37}}], "agreement_of_the_functionals": {"shifts_whose_sign_they_agree_on": 11, "shifts_whose_sign_they_disagree_on": 0, "other_shifts_within_0.1_eV_of_zero_in_one_or_more": 1, "their_mean_span": "0.06 eV, or 13% of the shifts' mean size"}, "clean_face's_top_atoms'_binding_energies_in_r²SCAN_eV": ["O bonded to H and Si, 0.3 Å deep: 538.52", "Si bonded to 4 O, 1.4 Å deep: 108.74", "O bonded to 2 Si, 1.3 Å deep: 538.13", "Si bonded to 4 O, 1.8 Å deep: 108.64", "O bonded to 2 Si, 1.9 Å deep: 538.04", "Si bonded to 4 O, 2.3 Å deep: 108.73", "O bonded to 2 Si, 2.9 Å deep: 537.98", "Si bonded to 4 O, 2.9 Å deep: 108.63"], "structure": {"about": "In Å, with z along the outward normal. The atoms with lines are numbered, and the rest of the species and the slab's nearest atoms follow.", "cell_ang": [[12.857, 0.0, 0.0], [-2.052, 12.692, 0.0], [0.0, 0.0, 26.0]], "atoms": ["Si1 0.00 0.00 0.00", "O2 -0.22 1.59 -0.27", "O3 1.12 -0.67 -1.01", "N4 -2.32 -3.72 -1.66", "C5 0.38 0.84 2.56", "C6 -1.49 -1.07 -0.28", "C7 -2.30 -3.52 -0.20", "C8 3.33 -1.42 -1.60", "C9 -1.25 -2.50 0.22", "O 0.60 -0.11 1.51", "C -1.06 0.80 3.05", "C 2.49 -0.25 -1.12", "C -0.77 2.15 -1.48", "C -0.87 3.65 -1.30", "H -1.37 -3.71 -2.02", "H -2.70 -4.63 -1.88", "H -3.30 -3.18 0.11", "H -2.10 -4.46 0.32", "H -1.19 -2.49 1.31", "H -0.28 -2.86 -0.14", "H -2.37 -0.63 0.22", "H -1.72 -1.07 -1.35", "H 1.06 0.57 3.36", "H 0.64 1.84 2.21", "H -1.33 -0.20 3.37", "H -1.74 1.12 2.26", "H -1.18 1.48 3.89", "H 2.83 0.10 -0.15", "H 2.54 0.58 -1.83", "H 2.98 -1.77 -2.58", "H 3.28 -2.25 -0.90", "H 4.37 -1.11 -1.71", "H -0.11 1.91 -2.32", "H -1.75 1.71 -1.68", "H -1.53 3.88 -0.45", "H -1.29 4.11 -2.19", "H 0.11 4.08 -1.11", "H -3.11 -2.77 -2.58", "H 0.50 -1.68 -2.19", "O 0.06 -2.17 -2.93", "O -3.63 -2.25 -3.33", "O -3.94 0.87 -2.99", "O -1.95 7.04 -3.18", "O -2.38 2.68 -4.28", "O 1.34 -0.34 -4.30", "H -3.74 -0.08 -2.99", "O -7.17 0.80 -3.27", "O -1.26 5.06 -4.84", "O 0.14 2.92 -4.96", "O 1.93 3.99 -3.29", "O -2.93 -4.42 -4.74", "O 0.45 8.98 -4.71", "O 3.88 -0.23 -4.95", "H -1.07 7.32 -2.89", "Si -1.35 3.50 -5.22", "H -6.26 0.76 -2.96", "O 3.04 9.09 -4.27", "Si -3.64 1.66 -4.38", "H 2.84 3.98 -2.98", "Si 1.68 3.32 -4.76", "H 1.70 6.45 -2.84"]}, "run_times": ["the ground state of a slab in VASP, in PBEsol and then r²SCAN and then HSE06, with its answer to a field (149 atoms): 1,702 s on 16 vCPUs (AMD EPYC).", "a core hole of a slab in VASP, in PBEsol and then r²SCAN and then HSE06, 9 runs (149 atoms): 957 to 1,568 s each on 16 vCPUs (AMD EPYC, Intel Xeon)."]}